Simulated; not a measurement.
{"material": "amorphous In₉Se₉₁", "family": "infrared chalcogenide glasses", "design": {"base": "Se", "second": "In", "second_percent": 9, "third": null, "third_percent": 0, "fourth": null, "fourth_percent": 0}, "nominal_atomic_percent": {"In": 9.0, "Se": 91.0}, "method": "One cell of this glass. A learned potential (a NEP) made a melt of about 101 atoms at 1400 K. The DFT code then cooled it on r²SCAN+rVV10's own forces, from 1200 to 300 K at 14 K/ps under 0.3 GPa, at Γ, with large-core PAW datasets, a cutoff of 300 eV, a smearing of 0.15 eV, steps of 10 fs and a loose convergence of the electrons. It then relaxed the atoms and the volume at 0 K, with its usual datasets. One cell's values scatter about the glass's. The load was chosen to bring six trial glasses near their measured densities when a learned potential cooled them. So fast a quench leaves more disorder than a real glass has, and the composition may really crystallise or unmix. The DFT code calculated the cells in r²SCAN+rVV10 at Γ, without spin. A cell counts as relaxed if no force is over 0.15 eV/Å. A learned potential proposes how the ions follow a strain or a field, and directions in which it slides are pinned. That can leave one cell's modulus a fifth too high. The moduli are Voigt's averages, an upper bound. Neighbours are counted within 0.4 Å of the sum of their covalent radii but not across four-membered rings, and their means are over the atoms. The mean bond length averages each kind of bond's median. The formation energy is from the elements' crystals, in the same build and at the same cutoff but on their own k-meshes, with no correction. The electrons' responses are plain r²SCAN's. ε∞ and the Born charges are by perturbation theory, on a shifted 2×2×2 mesh. The spectrum is the DFT code's, of independent electrons on a 2×2×2 mesh, with the empty bands raised by HSE06's shift. Tauc's line is fitted where α is 100,000 to 400,000 per cm. The index is at 1550 nm, from that spectrum alone. The index leaves out the defects' absorption, below the Tauc gap or under 0.25 eV in r²SCAN. From that cut up to the foot of the range of Tauc's fit, or to 0.2 eV above the cut if that is higher, ε₂ is capped by a curve of Tauc's form, (1 − cut/E)², which is scaled to meet the spectrum there, so that ε₂ falls to zero with no step. That shape is a choice. The cut, and the share of ε₂ that the cap keeps, are the whole glass's. A nearly gapless cell's index can be a fifth from the others'. In plain r²SCAN this cell's gap is 1.13 eV at Γ, but 1.03 eV on the spectrum's mesh, so a gap at Γ overstates its band gap.", "check_against_measurements": "None of these values has been checked against measurements.", "atoms_in_the_cell": {"In": 10, "Se": 94}, "density_g_per_cm3": 4.464, "youngs_modulus_gpa": null, "mean_coordination": 2.346, "mean_bond_length_angstrom": 2.464, "formation_energy_ev_per_atom": -0.063, "static_dielectric_constant": 10.274, "refractive_index": 2.657, "tauc_gap_ev": 1.524, "bulk_modulus_gpa": null, "shear_modulus_gpa": null, "electronic_dielectric_constant": 7.248, "hse06_gap_between_levels_at_gamma_ev": 1.67, "failures": [], "structure_relaxed_by_dft": {"cubic_cell_side_angstrom": 14.719, "positions_angstrom": {"In": [[6.804, 3.124, 6.415], [3.458, 5.118, 6.924], [13.729, 13.761, 8.592], [2.177, 9.301, 4.923], [1.909, 0.985, 8.887], [4.714, 14.452, 5.688], [6.314, 5.479, 4.12], [7.986, 8.606, 2.473], [2.829, 12.395, 7.85], [11.37, 11.158, 2.768]], "Se": [[13.274, 12.953, 2.555], [9.062, 7.481, 8.862], [8.446, 5.643, 11.939], [13.416, 7.87, 4.646], [3.082, 11.503, 3.865], [3.086, 9.187, 0.708], [7.871, 2.449, 8.642], [14.493, 2.488, 1.271], [10.778, 1.348, 1.59], [3.035, 1.37, 12.189], [10.126, 14.053, 0.587], [4.542, 3.67, 5.029], [12.568, 1.076, 9.743], [7.006, 12.483, 8.139], [12.199, 11.721, 8.514], [7.842, 10.537, 7.142], [8.723, 5.193, 1.028], [9.375, 9.243, 12.095], [4.718, 5.705, 11.646], [14.324, 11.726, 13.877], [14.623, 6.003, 14.599], [0.208, 0.635, 6.744], [10.956, 12.597, 11.993], [14.522, 2.246, 10.279], [12.553, 11.365, 10.821], [0.377, 8.465, 3.209], [7.278, 8.957, 8.845], [3.48, 10.412, 11.094], [5.012, 12.165, 11.696], [4.286, 0.006, 8.243], [3.805, 7.809, 6.39], [10.763, 10.464, 0.325], [13.387, 5.574, 12.454], [1.404, 13.683, 5.484], [9.033, 8.068, 4.781], [13.038, 7.285, 8.324], [5.407, 4.12, 10.054], [9.98, 8.262, 0.651], [2.728, 0.454, 4.225], [12.226, 9.972, 5.235], [7.987, 4.205, 13.741], [7.827, 13.97, 0.004], [6.399, 10.585, 14.491], [6.793, 1.651, 11.893], [13.064, 3.404, 4.486], [10.274, 12.776, 5.729], [2.447, 3.738, 9.086], [8.435, 4.174, 4.726], [3.713, 2.473, 1.644], [10.661, 8.591, 10.286], [14.197, 2.108, 13.673], [9.137, 11.969, 3.847], [6.002, 7.714, 5.455], [0.182, 3.897, 8.297], [3.85, 7.851, 2.527], [9.344, 0.806, 7.851], [6.134, 2.638, 1.941], [0.32, 11.87, 1.373], [6.517, 10.649, 2.123], [7.097, 0.535, 5.17], [6.712, 6.384, 1.603], [11.758, 5.503, 9.216], [10.211, 1.273, 3.871], [2.463, 5.939, 2.443], [13.621, 9.488, 13.612], [2.268, 14.198, 13.401], [5.863, 5.448, 8.167], [12.203, 2.739, 6.626], [7.642, 14.209, 12.404], [14.119, 11.393, 5.273], [13.542, 4.692, 1.377], [0.878, 5.445, 6.117], [3.301, 4.532, 0.714], [4.154, 12.857, 13.755], [4.683, 11.786, 5.585], [0.844, 8.542, 12.658], [1.241, 13.256, 9.841], [11.717, 14.425, 4.822], [6.606, 7.112, 11.757], [8.918, 11.459, 11.513], [10.314, 6.359, 3.766], [11.486, 4.599, 13.132], [0.791, 9.065, 10.361], [0.456, 7.002, 9.26], [10.875, 4.551, 7.28], [0.781, 10.357, 6.951], [11.945, 2.151, 13.267], [6.771, 0.598, 2.779], [4.902, 8.792, 14.033], [5.0, 1.982, 13.339], [8.808, 13.644, 9.127], [4.048, 10.332, 8.851], [0.664, 3.604, 4.661], [11.705, 7.712, 2.409]]}}, "notes_on_the_results": {"why_null": "Values of youngs_modulus_gpa, bulk_modulus_gpa and shear_modulus_gpa that aren't known to be sound are left out."}, "run_times": ["melt and quench on a learned NEP in LAMMPS, and an anneal on PET-MAD-S 1.6, of which only 4 hot melts are used here, 6 runs (97 to 104 atoms): 812 to 1,282 s each on 4 vCPUs (AMD EPYC, Intel Xeon).", "r²SCAN+rVV10 dynamics in the DFT code, for one of a quench's four stages, 16 runs (98 to 104 atoms): 155 to 230 s each on one H200.", "r²SCAN+rVV10 relaxation, 4 runs (98 to 104 atoms): 137 to 325 s each on 8 vCPUs (AMD EPYC).", "r²SCAN optical spectrum and HSE06 levels in the DFT code, 4 runs (98 to 104 atoms): 183 to 503 s each on 16 vCPUs (AMD EPYC).", "r²SCAN+rVV10 elastic constants in the DFT code, with the ions' moves proposed by the learned potential PET-MAD-S 1.6, 4 runs (98 to 104 atoms): 286 to 540 s each on 16 vCPUs (AMD EPYC, Intel Xeon).", "r²SCAN response to a field in the DFT code, 3 runs (98 to 104 atoms): 626 to 984 s each on 16 vCPUs (AMD EPYC, Intel Xeon).", "r²SCAN+rVV10 force constants in the DFT code, along moves proposed by the learned potential PET-MAD-S 1.6, 3 runs (98 to 104 atoms): 140 to 574 s each on 16 vCPUs (AMD EPYC, Intel Xeon)."]}